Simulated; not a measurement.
{"material": "LaOs₂ on GaN(0001)", "family": "contacts to nitride semiconductors", "design": {"semiconductor": "GaN", "face": "(0001)", "contact": "LaOs2"}, "name": "LaOs₂ on GaN(0001)", "semiconductor": "GaN", "semiconductor_face": "(0001)", "contact": "LaOs2", "contact_structure": "relaxed from COD 1537874", "contact_space_group": "Fd-3m", "spin": "none, so any magnetic order is left out", "terminating_element": null, "segregated_element": null, "method": "Periodic cells of alternating semiconductor and contact, each with two interfaces and its own orientation of the contact, which takes the strain. The learned potential PET-MAD chose each cell's endings and arrangement. Our DFT code then relaxed all but the semiconductor's middle in r²SCAN (PAW, 480 eV). A barrier joins r²SCAN's Fermi level to the bulk's HSE06 band edges through the electrostatic potential in that middle, with spin–orbit coupling in the valence edge. It is the named face's, and the interface energy is the mean of that face's and the opposite one's. The interface energy is against the bulk semiconductor and the strained contact, whose strain energy is the learned potential's, at the chemical potentials given, which are in the middle of any range that is left free, and against the pure element for any added atoms. That with no reservoir has each cell at the potentials that favour it least, of those that the two crystals allow. A relaxation has settled once its forces are under 0.12 eV/Å and the next step promises under 0.03 eV, or once they are under 0.35 eV/Å and two steps have gained under 0.03 eV.", "check_against_measurements": {"summary": "This method failed its comparison with measurements on such contacts. Against published electron barriers of 13 contacts on GaN and AlN, it was 1.16 eV off (root mean square), though studies of n-type and p-type layers differ by more than that among themselves. Within one study, the difference between two contacts was 1.00 eV off, which is worse than the 0.42 eV of predicting none. AlGaN₂, BN, most compounds and interface energies are unchecked. That comparison came before the search was made to favour stoichiometric faces, and a rerun of most of its cases was still worse than predicting none. The calculated gaps of GaN and AlN are 3.15 and 5.61 eV, against a measured 3.43 (Liu et al., MRS Proceedings) and 6.02 (Physical Review B 82, 075208, 2010). So these values are this method's, and aren't known to be a real contact's.", "properties": {}}, "notes": ["on this polar face the barrier is rough, as the potential's slope in the semiconductor's middle is followed in a straight line to the face", "every interface is clean and at 0 K; the search lets the outer 3 to 4 Å of each crystal mix, which for a reactive metal can take up most or all of the contact, as that may be only 11 Å thick", "the search is short and can miss the lowest arrangement, and the barriers have no image lowering or band bending", "the k-mesh is shifted to leave out the zone's centre, so states at a band's very edge aren't sampled; a negative barrier means that the Fermi level lies in the band, and its size is rough", "VASP supplied the band edges' small steps from the k-mesh to the true extrema, and the spin–orbit shift", "in choosing the cells, any more or less N than a stoichiometric face has was priced at whichever end of the semiconductor's range of chemical potentials favours it least", "the search could add or remove outer atoms, so the element that meets the contact needn't be the one that usually ends this face"], "caution": "Some of these results are doubtful; see the notes after them.", "electron_barrier_eV": 0.37, "hole_barrier_eV": 2.79, "hse06_band_gap_eV": 3.15, "interface_energy_J_per_m2": 0.45, "interface_energy_with_no_reservoir_J_per_m2": 0.88, "values_are": "means over the cells", "cells_without_a_result": 0, "barrier_standard_error_eV": 0.27, "barrier_standard_error_is": "from the 0.27 eV by which such a contact's cells usually scatter", "chemical_potentials_against_the_elements_eV": {"Ga": -0.65, "N": -0.65, "La": -0.05, "Os": -0.02}, "cells": [{"contact_face": "(111)", "contact_strains_percent": [1.1, 1.1], "area_angstrom2": 26.4, "formula": "Ga23La9N25Os13", "electron_barrier_eV": 0.37, "hole_barrier_eV": 2.79, "interface_energy_J_per_m2": 0.45, "rough_electron_barrier_at_the_opposite_face_eV": 1.38, "depth_of_the_deepest_atom_whose_bonding_differs_from_the_bulks_angstrom": 5.2, "k_mesh": [6, 6, 1], "largest_force_eV_per_angstrom": 0.085, "relaxation_settled": true, "thickest_mixed_layer_angstrom": 2.1, "contact_atoms": 22, "contact_atoms_over_3.6_angstrom_from_the_semiconductors": 15, "structure_from_the_learned_potential": {"lattice_angstrom": [[0.0, 5.523, 0.0], [-4.783, -2.761, 0.0], [-2.126, -3.602, 39.475]], "species": ["Os", "Os", "Os", "La", "Os", "N", "La", "N", "Ga", "Ga", "N", "N", "N", "Ga", "Ga", "Ga", "N", "N", "N", "Ga", "Ga", "Ga", "N", "N", "N", "Ga", "Ga", "Ga", "N", "N", "N", "Ga", "Ga", "Ga", "N", "N", "N", "Ga", "Ga", "Ga", "N", "N", "N", "Ga", "Ga", "Ga", "Ga", "N", "Ga", "N", "N", "Ga", "La", "N", "N", "La", "Os", "La", "Os", "Os", "Os", "La", "Os", "La", "Os", "Os", "Os", "La", "Os", "La"], "cartesian_positions_angstrom": [[-2.15, 2.993, -14.511], [-2.11, -0.003, -14.48], [-4.689, 1.529, -14.507], [-4.626, -1.166, -12.821], [-2.92, 1.406, -12.65], [-1.608, 1.87, -10.925], [-1.495, 4.437, -10.845], [-3.968, 0.465, -10.918], [-3.288, 2.007, -9.95], [-4.68, -1.108, -9.926], [-1.585, 4.598, -8.236], [-3.186, 1.843, -8.044], [-0.002, 1.847, -8.043], [-3.136, -0.02, -7.474], [-1.593, 2.811, -7.459], [-0.042, 5.494, -7.435], [-3.178, -0.003, -5.519], [-0.006, -0.004, -5.498], [-1.592, 2.769, -5.511], [0.004, 1.845, -4.874], [-1.596, -0.921, -4.857], [-3.184, 1.839, -4.873], [0.0, 1.841, -2.917], [-1.594, -0.92, -2.917], [-3.188, 1.841, -2.917], [-3.188, 0.0, -2.277], [0.0, 0.0, -2.277], [-1.594, 2.761, -2.277], [-3.188, 0.0, -0.32], [0.0, 0.0, -0.32], [-1.594, 2.761, -0.32], [0.0, 1.841, 0.32], [-1.594, -0.92, 0.32], [-3.188, 1.841, 0.32], [0.0, 1.841, 2.277], [-1.594, -0.92, 2.277], [-3.188, 1.841, 2.277], [-3.188, 0.0, 2.917], [0.0, 0.0, 2.917], [-1.594, 2.761, 2.917], [-3.176, 0.03, 4.906], [-0.007, -0.062, 4.842], [-1.605, 2.78, 4.904], [0.0, 1.832, 5.487], [-1.612, -0.922, 5.554], [-3.179, 1.875, 5.553], [-4.9, -2.101, 7.522], [-1.652, 4.827, 7.653], [-3.356, 0.173, 8.069], [-3.277, 2.077, 7.679], [-4.815, -0.667, 9.0], [-1.735, 3.068, 8.705], [-4.539, 2.787, 10.389], [-2.309, 3.358, 10.522], [-4.442, 2.161, 12.623], [-1.833, 3.244, 12.768], [-5.04, -2.256, 14.041], [-3.498, 0.558, 14.332], [-3.426, 3.395, 15.959], [-1.207, 2.108, 16.067], [-1.193, 4.709, 15.963], [-3.532, 0.622, 17.705], [-1.91, 3.377, 18.301], [-5.154, -2.202, 18.773], [-0.319, 3.261, 20.462], [-2.668, 2.141, 20.541], [-2.868, -0.787, 20.479], [-5.149, -2.146, 22.221], [-3.499, 0.698, 22.561], [-1.925, 3.444, 23.299]]}, "structure_relaxed_in_r2scan": {"lattice_angstrom": [[0.0, 5.523, 0.0], [-4.783, -2.761, 0.0], [-1.9, -3.764, 39.419]], "species": ["Os", "Os", "Os", "La", "Os", "N", "La", "N", "Ga", "Ga", "N", "N", "N", "Ga", "Ga", "Ga", "N", "N", "N", "Ga", "Ga", "Ga", "N", "N", "N", "Ga", "Ga", "Ga", "N", "N", "N", "Ga", "Ga", "Ga", "N", "N", "N", "Ga", "Ga", "Ga", "N", "N", "N", "Ga", "Ga", "Ga", "Ga", "N", "Ga", "N", "N", "Ga", "La", "N", "N", "La", "Os", "La", "Os", "Os", "Os", "La", "Os", "La", "Os", "Os", "Os", "La", "Os", "La"], "cartesian_positions_angstrom": [[-2.168, 3.123, -14.487], [-2.262, 0.184, -14.56], [-4.797, 1.591, -14.48], [-4.69, -1.101, -12.86], [-2.987, 1.484, -12.693], [-1.622, 1.918, -10.926], [-1.486, 4.419, -10.959], [-3.972, 0.476, -10.925], [-3.269, 1.967, -9.927], [-4.691, -1.098, -9.929], [-1.588, 4.599, -8.227], [-3.189, 1.846, -8.022], [-0.003, 1.846, -8.037], [-3.137, -0.023, -7.479], [-1.592, 2.816, -7.467], [-0.048, 5.496, -7.446], [-3.181, -0.006, -5.511], [-0.008, -0.002, -5.495], [-1.594, 2.771, -5.506], [-0.0, 1.844, -4.88], [-1.596, -0.92, -4.862], [-3.186, 1.838, -4.883], [0.0, 1.841, -2.917], [-1.594, -0.92, -2.917], [-3.188, 1.841, -2.917], [-3.188, 0.0, -2.277], [0.0, 0.0, -2.277], [-1.594, 2.761, -2.277], [-3.188, 0.0, -0.32], [0.0, 0.0, -0.32], [-1.594, 2.761, -0.32], [0.0, 1.841, 0.32], [-1.594, -0.92, 0.32], [-3.188, 1.841, 0.32], [0.0, 1.841, 2.277], [-1.594, -0.92, 2.277], [-3.188, 1.841, 2.277], [-3.188, 0.0, 2.917], [0.0, 0.0, 2.917], [-1.594, 2.761, 2.917], [-3.172, 0.031, 4.911], [-0.001, -0.06, 4.829], [-1.597, 2.788, 4.9], [-0.0, 1.825, 5.489], [-1.603, -0.91, 5.565], [-3.171, 1.886, 5.553], [-4.848, -2.111, 7.542], [-1.628, 4.873, 7.63], [-3.296, 0.243, 8.102], [-3.24, 2.12, 7.651], [-4.774, -0.641, 8.912], [-1.692, 3.116, 8.696], [-4.497, 2.89, 10.491], [-2.24, 3.372, 10.51], [-4.332, 2.037, 12.622], [-1.649, 3.148, 12.748], [-4.864, -2.384, 14.102], [-3.283, 0.427, 14.323], [-3.265, 3.328, 15.986], [-1.037, 2.037, 15.911], [-1.026, 4.633, 15.997], [-3.454, 0.646, 17.698], [-1.886, 3.442, 18.285], [-5.071, -2.065, 18.756], [-0.264, 3.466, 20.468], [-2.637, 2.107, 20.422], [-2.638, -0.728, 20.46], [-5.04, -2.063, 22.134], [-3.44, 0.693, 22.5], [-1.819, 3.401, 23.229]]}}], "notes_on_the_results": {"notes": ["in its cell the two crystals have mixed, so the interface isn't abrupt: the barrier there is that of the mixed layer found, and not of the contact's own crystal and face, and the interface energy includes the heat of that reaction, as far as this thin cell and short search let it go", "the search could add or remove atoms at the chemical potentials given, as if from a reservoir, and the interface energy includes what that gained; had the two crystals been their only source, with pure elements left over, the same cells would give 0.88 J/m², or less if those elements reacted in turn"]}, "run_times": ["structure search with the learned potential PET-MAD (70 atoms): 252 s on 16 vCPUs (AMD EPYC).", "r²SCAN relaxation in our DFT code (70 atoms): 888 s on 16 vCPUs (Intel Xeon).", "r²SCAN single point in our DFT code (70 atoms): 401 s on 16 vCPUs (Intel Xeon)."]}